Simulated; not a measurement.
{"formula": "Ti4MnCo", "space_group": "P4/mmm", "property": "relaxed structure and formation energy", "method": {"name": "r²SCAN", "program": "dft", "known_error": "On magnetic metals in our tests, it missed measured formation enthalpies by 0.08 eV per atom and volumes by 2% on average. Its competing phases and elements may have used any of our builds. Put on one zero, their energies agreed within 0.13 meV per atom in nine of ten, but about one magnetic run in fifty ended in another state."}, "notes": ["A learned potential took the relaxation's first steps, and DFT finished it. No distortion of lower symmetry was looked for, except any that an order of spins or orbitals brings, so the crystal may be unstable against one.", "The hull is built from a list of measured and predicted phases of these elements, in the same method. Most of those were relaxed by a learned potential and then loosely by DFT, which in a few left the potential's cell as it was.", "In our tests the cohesive energies of 22 transition metals missed by 0.4 eV per atom on average, and a compound carries its elements' errors in proportion.", "The states at the Fermi level are averaged over about 0.1 eV.", "A label such as Ti1 counts that element's sites, in the structure's order.", "The formation energy is relative to ω-Ti (lower in r²SCAN than its usual form), antiferromagnetic δ-Mn (lower in r²SCAN than its usual form) and ferromagnetic fcc Co (lower in r²SCAN than its usual form).", "Our list of phases has no other structure of this formula, so none was compared.", "r²SCAN puts the magnetic metals Cr, Fe and Co too low in energy beside many of their compounds, so one that has been made can seem unstable, most of all where that element is among its competing phases. In our tests, the formation energies of CoSb, Co₂P, Zr₂Co, HfCo₂, FeGe, FeSi and Cr₃Si lay about 0.1 to 0.2 eV per atom above measured ones, but those of Pt's alloys with Cr or Fe (CrPt₃, FePt, FePt₃ and Fe₃Pt) lay about as far below.", "r²SCAN can give a metal moments that are too large, or that the real one lacks, and can choose the wrong order."], "caution": "Some of these results are doubtful; see the notes after them.", "structure": {"cell": {"a": 2.952, "c": 10.587}, "sites": [["Ti", "2g", 0, 0, 0.357], ["Ti", "2h", 0.5, 0.5, 0.1744], ["Mn", "1a", 0, 0, 0], ["Co", "1d", 0.5, 0.5, 0.5]], "relaxed_in": "r²SCAN", "before_relaxation": {"source": "a calculated one from the Alexandria database", "space_group": "P4/mmm", "cell": {"a": 3.019, "c": 9.445}, "sites": [["Ti", "2g", 0, 0, 0.3463], ["Ti", "2h", 0.5, 0.5, 0.1511], ["Mn", "1a", 0, 0, 0], ["Co", "1d", 0.5, 0.5, 0.5]]}}, "values": {"formation_energy_eV_per_atom": -0.132, "energy_above_hull_meV_per_atom": 62, "cohesive_energy_eV_per_atom": 4.58, "band_gap_eV": 0.0, "states_at_fermi_level_per_eV_per_atom": 0.92, "unenhanced_sommerfeld_coefficient_mJ_per_K2_per_mol_of_atoms": 2.17, "density_g_per_cm3": 5.5, "volume_Å3_per_atom": 15.38, "magnetic_order": "ferromagnetic", "kind_of_order_is_decided_in_this_method": false, "net_moment_μB_per_formula_unit": 3.92, "dimensions_of_bonding": 3, "is_polar": false, "nearest_neighbours_Å": {"Ti–Co": 2.58, "Ti–Mn": 2.79}, "neighbours": {"Ti1": "4 Co at 2.58 Å and 9 Ti (4 at 2.85, 4 at 2.95 and 1 at 3.03 Å)", "Ti2": "4 Mn at 2.79 Å and 8 Ti (4 at 2.85 and 4 at 2.95 Å) [cuboctahedron]", "Mn": "8 Ti at 2.79 Å and 4 Mn at 2.95 Å [cuboctahedron]", "Co": "8 Ti at 2.58 Å and 4 Co at 2.95 Å"}, "lowest_mixture_of_other_formulas": [{"formula": "Ti2MnCo", "space_group": "P4/mmm", "share_of_atoms": 0.667, "formation_energy_eV_per_atom": -0.291, "structure_is_from": "OQMD"}, {"formula": "Ti", "share_of_atoms": 0.333}], "energy_above_that_mixture_meV_per_atom": 62}, "notes_on_the_results": {"notes": ["The magnetic order is undecided, since the lowest states are too close to rank with confidence."]}, "run_times": {"relaxation_and_ground_state": ["The learned potential PET-OMat, first guess at the structure, which DFT may not use (6 atoms): 9 s on 4 vCPUs (AMD EPYC).", "r²SCAN single point, 24 runs: from 6 s (6 atoms, 384 k-points, light settings) to 1.8 min (12 atoms, 192 k-points, spin-polarised, light settings) on 4 vCPUs (AMD EPYC), summing to 11 min.", "r²SCAN single point, 6 runs (spin-polarised): from 14 s (24 atoms, 98 k-points, light settings) to 34 s (24 atoms, 256 k-points) on 16 vCPUs (AMD EPYC), summing to 2.2 min.", "r²SCAN relaxation, 8 runs (spin-polarised): from 12 s (6 atoms, 432 k-points, 5 steps) to 42 s (24 atoms, 128 k-points, 5 steps) on 16 vCPUs (AMD EPYC), summing to 3.1 min.", "r²SCAN single point, 7 runs (spin-polarised, light settings): from 19 s (6 atoms, 324 k-points) to 1.7 min (12 atoms, 192 k-points) on 4 vCPUs (AMD EPYC), summing to 4.5 min.", "r²SCAN single point (24 atoms, 144 k-points, spin-polarised, light settings): 2.6 min on 16 vCPUs (AMD EPYC).", "r²SCAN single point with band energies (6 atoms, 972 k-points, bands at 241 k-points, spin-polarised): 16 s on 16 vCPUs (AMD EPYC).", "Together these used 3.2 vCPU-hours."]}}